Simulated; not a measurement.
{"formula": "La3Cu2In", "space_group": "P4/mmm", "property": "relaxed structure and formation energy", "method": {"name": "r²SCAN", "program": "dft", "known_error": "On alloys and other crystals with few anions or none in our tests, it missed measured formation enthalpies by 0.05 eV per atom and volumes by 1.5% on average. Its competing phases and elements may have used any of our builds. Put on one zero, their energies agreed within 0.13 meV per atom in nine of ten, but about one magnetic run in fifty ended in another state."}, "notes": ["A learned potential took the relaxation's first steps, and DFT finished it. No distortion of lower symmetry was looked for, except any that an order of spins or orbitals brings, so the crystal may be unstable against one.", "The hull is built from a list of measured and predicted phases of these elements, in the same method. Most of those were relaxed by a learned potential and then loosely by DFT, which in a few left the potential's cell as it was.", "In our tests the cohesive energies of 22 transition metals missed by 0.4 eV per atom on average, and a compound carries its elements' errors in proportion.", "The states at the Fermi level are averaged over about 0.1 eV.", "A label such as La1 counts that element's sites, in the structure's order.", "The formation energy is relative to double hcp La, fcc Cu and tetragonal In.", "Our list of phases has no other structure of this formula, so none was compared."], "caution": "Some of these results are doubtful; see the notes after them.", "values": {"formation_energy_eV_per_atom": -0.276, "energy_above_hull_meV_per_atom": 68, "cohesive_energy_eV_per_atom": 3.94, "band_gap_eV": 0.0, "states_at_fermi_level_per_eV_per_atom": 0.8, "unenhanced_sommerfeld_coefficient_mJ_per_K2_per_mol_of_atoms": 1.9, "density_g_per_cm3": 6.91, "volume_Å3_per_atom": 26.39, "magnetic_order": "ferromagnetic", "kind_of_order_is_decided_in_this_method": false, "net_moment_μB_per_formula_unit": 0.5, "dimensions_of_bonding": 3, "is_polar": false, "nearest_neighbours_Å": {"La–Cu": 3.14, "La–In": 3.43}, "neighbours": {"La1": "8 Cu at 3.14 Å and 6 La (2 at 3.61 and 4 at 3.68 Å)", "La2": "4 Cu at 3.19 Å, 4 In at 3.43 Å and 5 La (1 at 3.61 and 4 at 3.68 Å)", "Cu": "8 La (4 at 3.14 and 4 at 3.19 Å) and 1 Cu at 3.53 Å", "In": "8 La at 3.43 Å and 4 In at 3.68 Å"}, "lowest_mixture_of_other_formulas": [{"formula": "La5In3", "space_group": "I4/mcm", "share_of_atoms": 0.444, "formation_energy_eV_per_atom": -0.547, "structure_is_by_analogy": true}, {"formula": "LaCu2", "space_group": "P6/mmm", "share_of_atoms": 0.333, "formation_energy_eV_per_atom": -0.195, "structure_is_from": "the Materials Project"}, {"formula": "LaCu", "space_group": "Pnma", "share_of_atoms": 0.222, "formation_energy_eV_per_atom": -0.162, "structure_is_from": "the Materials Project"}], "energy_above_that_mixture_meV_per_atom": 68}, "structure": {"cell": {"a": 3.681, "c": 11.684}, "sites": [["La", "1a", 0, 0, 0], ["La", "2g", 0, 0, 0.3086], ["Cu", "2h", 0.5, 0.5, 0.151], ["In", "1d", 0.5, 0.5, 0.5]], "relaxed_in": "r²SCAN", "before_relaxation": {"source": "a calculated one from the Alexandria database", "space_group": "P4/mmm", "cell": {"a": 3.686, "c": 11.748}, "sites": [["La", "1a", 0, 0, 0], ["La", "2g", 0, 0, 0.3097], ["Cu", "2h", 0.5, 0.5, 0.1536], ["In", "1d", 0.5, 0.5, 0.5]]}}, "notes_on_the_results": {"notes": ["The magnetic order is undecided, since a rougher run with opposed spins, which are slight within the atomic spheres, ended near or below parallel spins and wasn't followed up. DFT often gives a metal weak moments that the real one lacks, so this one's may not be real."]}, "run_times": {"relaxation_and_ground_state": ["The learned potential PET-MAD, first guess at the structure, which DFT may not use (6 atoms): 14 s on 4 vCPUs (AMD EPYC).", "r²SCAN single point, 12 runs: from 8 s (6 atoms, 196 k-points, light settings) to 54 s (12 atoms, 100 k-points, spin-polarised, light settings) on 4 vCPUs (AMD EPYC), summing to 3.8 min.", "r²SCAN single point (12 atoms, 128 k-points, spin-polarised, light settings): 31 s on 16 vCPUs (Intel Xeon).", "r²SCAN relaxation (6 atoms, 256 k-points, spin-polarised, 4 steps): 11 s on 16 vCPUs (AMD EPYC).", "r²SCAN single point with band energies (6 atoms, 588 k-points, bands at 149 k-points, spin-polarised): 16 s on 16 vCPUs (AMD EPYC).", "Together these used 32 vCPU-minutes."]}}